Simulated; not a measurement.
{"formula": "C15H14INO", "space_group": "P2_1", "property": "band gap", "method": {"name": "HSE06, without phonons or spin–orbit coupling, but for the values that name the coupling", "program": "dft", "known_error": ""}, "notes": ["HSE06's band edges were sought on its k-mesh, at points where the ground state's bands lie at or near their edges, and where its own levels pointed to a narrower gap. So a place that symmetry doesn't fix is usually taken from those bands, and is only rough.", "The change that spin–orbit coupling makes to the gap is from HSE06 made self-consistent with it.", "Coordinates of k are in the reciprocal axes of the conventional cell."], "structure": {"cell": {"a": 6.088, "b": 11.361, "c": 9.257, "beta": 101.96}, "sites": [["C", "2a", 0.0111, 0, 0.0385], ["C", "2a", 0.0319, 0.6773, 0.6214], ["C", "2a", 0.0628, 0.1104, 0.5014], ["C", "2a", 0.0852, 0.2726, 0.3331], ["C", "2a", 0.18, 0.627, 0.1697], ["C", "2a", 0.1896, 0.5302, 0.0788], ["C", "2a", 0.2371, 0.8397, 0.3871], ["C", "2a", 0.278, 0.1412, 0.579], ["C", "2a", 0.2959, 0.3049, 0.4101], ["C", "2a", 0.3614, 0.5599, 0.6725], ["C", "2a", 0.367, 0.6563, 0.278], ["C", "2a", 0.3923, 0.238, 0.5328], ["C", "2a", 0.3911, 0.465, 0.0998], ["C", "2a", 0.4207, 0.9935, 0.7936], ["C", "2a", 0.4314, 0.0898, 0.7019], ["H", "2a", 0.0256, 0.5366, 0.4628], ["H", "2a", 0.007, 0.3192, 0.2335], ["H", "2a", 0.0275, 0.5089, 0.8518], ["H", "2a", 0.0657, 0.9091, 0.0287], ["H", "2a", 0.0272, 0.6788, 0.1537], ["H", "2a", 0.0661, 0.8094, 0.3442], ["H", "2a", 0.151, 0.0585, 0.0324], ["H", "2a", 0.2494, 0.866, 0.5017], ["H", "2a", 0.2729, 0.478, 0.686], ["H", "2a", 0.2697, 0.9406, 0.7799], ["H", "2a", 0.2713, 0.916, 0.3233], ["H", "2a", 0.3915, 0.5641, 0.5602], ["H", "2a", 0.3838, 0.3778, 0.3722], ["H", "2a", 0.521, 0.5622, 0.7515], ["O", "2a", 0.2404, 0.6595, 0.7057], ["N", "2a", 0.3936, 0.7455, 0.3803], ["I", "2a", 0.4143, 0.3142, 0.971]], "relaxed_in": "r²SCAN+rVV10", "starting_structure": "a measured one from the Crystallography Open Database"}, "values": {"band_gap_eV": 3.5, "gap_type": "indirect, but nearly direct", "valence_top_at": "zone-boundary point k = (0.5, 0, −0.5)", "conduction_bottom_at": "near k = (0.38, 0, −0.14)", "least_direct_gap_eV": 3.51, "least_direct_gap_at": "near k = (0.43, 0, −0.24)", "band_gap_with_spin_orbit_eV": 3.49, "least_direct_gap_with_spin_orbit_eV": 3.5}, "ground_state": {"method": "r²SCAN+rVV10", "program": "dft", "energy_above_hull_meV_per_atom": 204, "band_gap_eV": 2.8, "band_gap_with_spin_orbit_eV": 2.8, "magnetic_order": "none"}, "notes_on_the_results": {"notes": ["At their nearest, the two edges' k-points lie 0.26 Å⁻¹ apart.", "The remaining notes are on the crystal's structure and ground state.", "Its volume ends 7% smaller than in the measured structure from which it began. The calculation leaves out thermal and zero-point expansion."]}, "run_times": {"this_property": ["HSE06 single point with band energies (64 atoms, 20 k-points, bands at 8 k-points): 38 s on 32 vCPUs (AMD EPYC).", "HSE06 single point with band energies (64 atoms, 6 k-points, bands at 4 k-points): 50 s on 16 vCPUs (Intel Xeon).", "HSE06+SOC single point with band energies (64 atoms, 6 k-points, bands at 4 k-points): 5.7 min on 32 vCPUs (Intel Xeon).", "Together these used 3.6 vCPU-hours."]}}